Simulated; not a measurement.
{"formula": "Ca2Rh5GaB2", "space_group": "P4/mbm", "property": "orbital make-up of the electronic states", "method": {"name": "r²SCAN, with Löwdin's projections of the states", "program": "our DFT code", "known_error": "In our tests on 61 crystals, our DFT code and VASP agreed within 0.05 eV on a centre and 1 point on a share nine times in ten, but another choice of orbitals often changes a share by 10 to 60% of itself, and typically moves a centre by 0.1 eV, or by 0.3 for an early metal's d and 0.7 for a metal's p."}, "notes": ["Our DFT code projects the states on free atoms' orbitals, made orthogonal by Löwdin's method, and our own script averages over energy, so counts and shares are approximate.", "A shell's centre is the mean energy of the middle 80% of its filled states, over all its element's atoms, and its marks are the means around their 10% and 90% points. Its count includes its share of the bonds, so a formally empty shell has one too.", "Energies are from the Fermi level, and states are counted down to −12 eV, or −17 for Ga 4s, Ga 4p and B 2p. A shell may have gaps between its marks, so its centre is a mean and needn't be a level. Weight in a distant band can pull a mark far out, and the centre too.", "Densities of states are of both spins, and are converged to about 5%, except beside narrow peaks and in dips. Those at the Fermi level are averaged over about 0.1 eV, so beside a steep edge they take in its tail.", "The rest of the states lies in shells that aren't named, such as most elements' outer s, or in no orbital, as between the atoms. Most metals' empty p shells aren't projected on, so their neighbours' counts and shares take in part of that weight.", "The empty d shell of Ca is projected on for the shares, and not for the counts.", "The d shell of Ca is wide enough to take in part of the neighbours' states, so its weight at the Fermi level can be too high."], "values": {"filled_shells": {"Rh 4d": {"electrons_per_atom": 8.4, "centre_eV": -2.64, "lower_mark_eV": -5.0, "upper_mark_eV": -1.1}, "Ga 4s": {"electrons_per_atom": 1.1, "centre_eV": -6.91, "lower_mark_eV": -8.5, "upper_mark_eV": -3.6}, "Ga 4p": {"electrons_per_atom": 2.3, "centre_eV": -3.07, "lower_mark_eV": -6.2, "upper_mark_eV": -0.7}, "B 2p": {"electrons_per_atom": 2.4, "centre_eV": -4.07, "lower_mark_eV": -5.8, "upper_mark_eV": -1.2}}, "states_at_the_fermi_level_per_eV_per_atom": 0.28, "mean_states_per_eV_per_atom_in_ranges_from_the_fermi_level": {"−1.5 to 0 eV": 0.73, "−0.3 to 0 eV": 0.31, "0 to 0.3 eV": 0.28, "0 to 1.5 eV": 0.28}, "shares_at_the_fermi_level_percent": {"Rh 4d": 59, "B 2p": 11, "Ga 4p": 9, "Ca 3d": 8, "the rest": 13}, "states_at_the_fermi_level_per_eV_per_atom_of_its_element": {"Ca 3d": 0.1, "Rh 4d": 0.33, "Ga 4s": 0.01, "Ga 4p": 0.24, "B 2p": 0.16}}, "structure": {"cell": {"a": 9.619, "c": 2.984}, "sites": [["Ca", "4g", 0.1765, 0.6765, 0], ["Rh", "2c", 0, 0.5, 0.5], ["Rh", "8j", 0.0687, 0.2194, 0.5], ["Ga", "2a", 0, 0, 0], ["B", "4g", 0.3764, 0.8764, 0]], "relaxed_in": "r²SCAN", "starting_structure": "a calculated one from the Alexandria database"}, "ground_state": {"method": "r²SCAN", "program": "our DFT code", "energy_above_hull_meV_per_atom": 3, "magnetic_order": "none"}, "notes_on_the_results": {"notes": ["Within 1.5 eV of the Fermi level the density of states, per eV and atom and averaged over about 0.1 eV, is highest (1.62) at −1.45 eV. It stays above half of that from −2.33 to −0.98 eV, which reaches beyond those 1.5 eV. Within 1.5 eV of the Fermi level it is lowest (0.20) at +0.35 eV."]}, "run_times": {"this_property": ["Our DFT code, r²SCAN single point with density of states, 2 runs (20 atoms, 192 k-points, 1,078-point k-mesh for the density of states): 54 to 65 s each on 16 vCPUs (Intel Xeon).", "Of these, the runs added for the analysis of the shells (methods run: r²SCAN) used 17 vCPU-minutes.", "Of these, the runs added for the analysis of the Fermi level (methods run: r²SCAN) used 14 vCPU-minutes.", "A calculation may also rest on runs that weren't added for it."]}}